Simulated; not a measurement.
{"material": "amorphous Al₈₉La₁₁ oxide", "nominal_atomic_percent": {"Al": 35.6, "La": 4.4, "O": 60.0}, "how_its_cells_were_made": "The learned potential PET-MAD-S 1.6 cooled 6 melts of about 100 atoms (starting temperature 3100 to 3500 K) at 69 to 77 K/ps, with its pressure corrected to DFT's, to 45% of their starting temperature, and then to 300 K in a few ps. VASP, in r²SCAN+rVV10 without spin, then relaxed each glass's atoms and volume at 0 K. Springs kept the hot anions from pairing. So fast a quench leaves more disorder than a real glass has, and the composition may really crystallise or unmix.", "cell": "Number 5 of 6. One cell's values scatter about the glass's.", "atoms_in_the_cell": {"Al": 36, "La": 4, "O": 60}, "structure": {"method": "A learned potential's quench, last relaxed in r²SCAN+rVV10 by our DFT code.", "cubic_cell_side_angstrom": 10.388, "positions_angstrom": {"Al": [[7.77, 2.36, 2.72], [0.7, 5.18, 5.89], [2.17, 1.22, 2.9], [5.96, 1.56, 7.34], [9.1, 2.27, 5.7], [6.71, 4.41, 6.56], [2.59, 6.01, 8.34], [5.17, 7.63, 0.66], [1.86, 10.3, 0.53], [10.37, 3.36, 3.66], [8.03, 5.45, 2.97], [5.08, 1.31, 4.19], [8.42, 6.99, 0.39], [5.82, 4.81, 1.69], [3.58, 8.97, 8.38], [7.17, 3.25, 9.29], [3.08, 3.83, 3.07], [2.89, 5.96, 1.02], [3.01, 1.53, 8.75], [0.76, 9.42, 4.52], [0.02, 1.75, 0.57], [0.65, 7.85, 1.85], [6.9, 7.0, 6.07], [9.24, 4.14, 0.81], [6.48, 8.38, 8.76], [8.09, 9.87, 6.74], [3.73, 8.83, 2.79], [8.23, 0.38, 9.67], [2.1, 6.6, 3.81], [2.35, 0.2, 6.17], [2.08, 3.65, 10.31], [5.24, 6.34, 3.97], [9.48, 7.28, 5.29], [5.21, 9.17, 5.78], [4.78, 4.47, 9.34], [8.93, 5.66, 8.21]], "La": [[7.51, 9.04, 2.92], [5.28, 0.71, 0.67], [3.58, 3.8, 6.39], [0.31, 8.77, 8.5]], "O": [[5.91, 3.61, 8.0], [6.1, 7.94, 4.73], [3.76, 9.62, 6.73], [2.06, 1.75, 10.34], [0.74, 0.7, 1.81], [9.89, 6.1, 6.82], [10.37, 3.6, 5.43], [2.99, 4.15, 1.33], [4.24, 5.56, 8.06], [3.73, 7.32, 3.95], [1.04, 8.73, 0.4], [2.41, 4.86, 4.48], [7.38, 5.81, 7.39], [7.39, 10.32, 0.74], [2.4, 7.7, 8.24], [7.01, 3.93, 2.82], [6.47, 0.05, 6.36], [8.35, 8.17, 6.37], [2.05, 5.5, 9.91], [7.68, 3.04, 6.26], [6.43, 6.44, 2.56], [8.04, 5.42, 1.04], [4.52, 10.0, 4.26], [9.08, 2.1, 3.88], [9.6, 4.54, 2.65], [4.56, 4.89, 3.03], [4.85, 5.76, 0.35], [3.51, 7.61, 1.31], [3.15, 10.37, 1.83], [5.95, 3.55, 0.19], [9.39, 6.9, 9.36], [5.13, 2.11, 5.79], [3.79, 2.16, 3.31], [0.69, 6.63, 4.83], [5.4, 8.95, 1.91], [4.91, 8.8, 9.55], [1.79, 4.97, 7.2], [8.67, 2.42, 1.12], [1.49, 6.28, 2.14], [7.91, 9.44, 8.52], [7.29, 1.59, 8.78], [9.25, 0.71, 6.44], [9.94, 0.59, 9.71], [8.22, 6.27, 4.55], [5.82, 8.0, 7.19], [6.49, 1.19, 3.07], [2.51, 10.14, 9.16], [3.38, 3.34, 9.07], [4.76, 1.11, 8.63], [2.41, 1.68, 7.09], [1.1, 9.31, 6.27], [1.49, 2.87, 3.02], [8.62, 4.22, 9.24], [5.75, 5.45, 5.5], [1.77, 0.52, 4.49], [6.86, 7.54, 10.26], [0.36, 3.49, 0.25], [9.55, 8.84, 4.25], [9.24, 7.73, 1.75], [1.66, 8.54, 3.24]]}}, "density": {"method": "The volume that VASP's r²SCAN+rVV10 gave after the learned potential's quench.", "known_error": "It was 4% from the measured density (root mean square) in 45 oxide glasses and dense films.", "g_per_cm3": 3.68}, "thermal_conductivity": {"method": "Calculated by the harmonic theory of Allen and Feldman, in r²SCAN+rVV10 without spin, by our plane-wave PAW DFT code. That relaxed the cell's atoms again at its volume, to 0.003 eV/Å, and found its force constants by perturbation theory, at 500 eV and Γ. They were interpolated to 4×4×4 wavevectors, with the long-ranged forces of the Born charges. A mode's diffusivity sums its couplings to the others by the heat flux, and we gave that sum's delta function a Gaussian's standard deviation of 1.5 meV, which is four spacings of the lower half of the modes. The modes have Bose–Einstein statistics, and the structure is frozen at every temperature. Anharmonicity, the long free paths of sound waves, any electrons' heat and a film's interfaces are left out.", "known_error": "It usually reads low, and it failed its check on films. For about 55 bulk oxide glasses at room temperature, it gave a median 0.8 of the measured value, and 0.65 to 1.1 for eight in ten. About a quarter of those were measured as diffusivities, which we multiplied by our own heat capacities. For 19 oxide and nitride films the median was 0.8 too, but that range was 0.5 to 1.6, and it predicted the changes between one laboratory's films no better than assuming none. In–Zn and In–Ga–Zn oxides read 0.45 to 0.75, and no oxide of Hf or Zr could be checked. Other temperatures are nearly unchecked, and the cold values can be much lower still, as Si₃N₄'s was at 100 K.", "at_300_k_w_per_m_k": 1.3, "along_x_y_and_z_at_300_k_w_per_m_k": [1.29, 1.35, 1.24], "by_temperature_w_per_m_k": {"100 K": 0.487, "150 K": 0.773, "200 K": 1.0, "250 K": 1.17, "300 K": 1.3, "400 K": 1.46, "500 K": 1.55, "600 K": 1.61}}, "dielectric_response": {"method": "Perturbation theory in r²SCAN+rVV10 by our DFT code, on a shifted 2×2×2 mesh, with the ions' part from the harmonic modes at Γ. One soft mode can dominate that part in a cell.", "known_error": "These weren't themselves checked against measurements. In 356 oxide cells both constants were a median 2% above those of a method in VASP, whose static constant erred by about 25% against measured oxides. That one was 1.6 to 1.8 times too high for five of nine films with much La or Zr, and only 0.4 to 0.6 of the four highest measured constants, those of Nb₂O₅, SrTa₂O₆, LaLuO₃ and a bismuth borate.", "electronic_dielectric_constant": 3.02, "static_dielectric_constant": 11.1, "mean_born_charges_e": {"Al": 2.76, "La": 3.97, "O": -1.92}}, "run_times": ["r²SCAN+rVV10 relaxation, perturbation theory with a field and Allen–Feldman sums in our DFT code (100 atoms): 336 s on 16 vCPUs (AMD EPYC)."]}